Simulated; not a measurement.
{"formula": "Hf2N", "space_group": "R-3m", "property": "electric field gradients and quadrupole couplings", "method": {"name": "r²SCAN", "program": "dft", "known_error": "In our tests on 74 crystals, none a known magnet or with a U, 83 quadrupole couplings lay typically 10% from the measured ones, but small ones can be far off, and in four salts with nearly degenerate d orbitals Fe's Mössbauer splittings were mostly 1.6 to 3 times too large."}, "notes": ["The gradients are for atoms at rest. Vzz is the tensor's principal value of largest size. A coupling is the size of eQVzz/h, for the isotope's tabulated quadrupole moment Q (Stone, IAEA, INDC(NDS)-0833, 2021).", "Spin–orbit coupling is left out, which can move the gradients at and beside Hf. In our tests it moved some heavy elements' by next to nothing, and Bi's in Bi₂Se₃ by over half.", "The gradients are those of the magnetic state, whose order, uneven filling of the orbitals or slight distortion can give a site a gradient or an asymmetry that the structure's symmetry forbids. Where it makes a site's atoms differ, the largest is given. An NQR line leaves out the hyperfine field of that order, which would split it."], "caution": "Some of these results are doubtful; see the notes after them.", "structure": {"cell": {"a": 3.215, "c": 15.573}, "sites": [["Hf", "6c", 0, 0, 0.2532], ["N", "3a", 0, 0, 0]], "relaxed_in": "r²SCAN", "starting_structure": "a calculated one from the Alexandria database"}, "values": {"sites": {"Hf": {"Vzz_1e21_V_per_m2": -3.0, "asymmetry": 0.0, "isotope": "177Hf", "quadrupole_coupling_size_MHz": 244, "highest_NQR_line_MHz": 52.3}, "N": {"Vzz_1e21_V_per_m2": 0.17, "asymmetry": 0.0, "Vzz_axis": "along c", "isotope": "14N", "quadrupole_coupling_size_MHz": 0.085, "highest_NQR_line_MHz": 0.064}}}, "ground_state": {"method": "r²SCAN", "program": "dft", "energy_above_hull_meV_per_atom": 99, "magnetic_order": "antiferromagnetic"}, "notes_on_the_results": {"notes": ["By Löwdin's projections, N's p orbital along the axis of Vzz holds 1.38 electrons, and the two across it 1.40 each on average. These counts move charge from anions to cations, so they compare only between sites with like neighbours, and to about 0.03 electron. In our tests an imbalance of under 0.2 electron followed the gradient poorly.", "At Hf, a coarser mesh of k-points may change the gradient by up to a quarter, or by 0.04 × 10²¹ V/m² where it is small.", "The remaining notes are on the crystal's structure and ground state.", "Another structure of this formula, one from OQMD in space group Pnnm, lies 93 meV per atom below the crystal.", "Only some starts reach its moments, and DFT often gives such a metal moments that the real one lacks, so this one's may not be real."]}, "run_times": {"this_property": ["r²SCAN single point with electric field gradients, 2 runs (6 atoms, spin-polarised): 43 s (2,000 k-points) and 2.2 min (5,292 k-points) on 16 vCPUs (Intel Xeon).", "r²SCAN single point (6 atoms, 2,646 k-points, spin-polarised): 50 s on 16 vCPUs (Intel Xeon).", "Together these used 60 vCPU-minutes."]}}